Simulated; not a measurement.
{"formula": "Cu2CdGeS4", "space_group": "Pmn2_1", "property": "Seebeck coefficient against doping and temperature", "of": {"carriers": "electrons"}, "method": {"name": "Boltzmann equation at a constant relaxation time, on HSE06's bands with spin–orbit coupling, as our own script fitted them to its levels and r²SCAN's", "program": "The DFT code and BoltzTraP2 26.3.1", "known_error": "In our tests on 16 doped crystals with gaps under 1 eV in r²SCAN, it missed 66 measured coefficients by 20 μV/K in the median, and nine in ten by under 70."}, "notes": ["BoltzTraP2 interpolated the bands from 110 k-points that symmetry leaves distinct, and misses further points near the edges by about 2 meV.", "Each mass is that of one parabolic band with as many electrons and the same conductivity or Seebeck coefficient.", "The values without an axis are for grains of all orientations side by side.", "While one sign of carrier conducts, the coefficient depends on how the relaxation time changes with energy, and not on its length. The second set of values has scattering in proportion to the density of states, which in doped crystals missed measurements by more, nearly always falling short, and sometimes had the wrong sign.", "Doping only moves the Fermi level in the static crystal's bands, which is crude at 10²¹ per cm³. Phonon drag and polarons are left out, and whether the crystal can be so doped or so heated isn't calculated.", "The remaining notes are on the crystal's structure and ground state.", "r²SCAN puts Cu's and Ag's filled d levels too high, so such a compound's gap is typically 0.6 to 1.1 eV too narrow, and can close."], "caution": "Some of these results are doubtful; see the notes after them.", "structure": {"cell": {"a": 7.698, "b": 6.536, "c": 6.293}, "sites": [["Cu", "4b", 0.2494, 0.172, 0], ["Cd", "2a", 0, 0.3423, 0.498], ["Ge", "2a", 0, 0.6776, 0.9958], ["S", "2a", 0, 0.3451, 0.9027], ["S", "2a", 0, 0.7047, 0.3523], ["S", "4b", 0.2304, 0.8449, 0.863]], "relaxed_in": "r²SCAN", "starting_structure": "a measured one from the Crystallography Open Database"}, "values": {"net_doping_per_cm3": [1e+18, 1e+19, 1e+20, 1e+21], "seebeck_coefficient_microvolt_per_K": {"300 K": [-279, -112, -30, null], "600 K": [-371, -186, -61, null], "900 K": [-429, -238, -94, null]}, "seebeck_coefficient_with_scattering_by_density_of_states_microvolt_per_K": {"300 K": [-227, -73, -9, null], "600 K": [-315, -134, -19, null], "900 K": [-367, -178, -32, null]}, "seebeck_coefficient_by_axis_microvolt_per_K": {"a": {"300 K": [-280, -113, -31, null], "600 K": [-373, -188, -64, null], "900 K": [-433, -242, -102, null]}, "b": {"300 K": [-279, -112, -29, null], "600 K": [-371, -185, -59, null], "900 K": [-428, -237, -92, null]}, "c": {"300 K": [-279, -111, -30, null], "600 K": [-370, -185, -60, null], "900 K": [-427, -236, -89, null]}}, "conductivity_over_relaxation_time_1e18_per_ohm_m_s": {"300 K": [0.14, 1.3, 10, null], "600 K": [0.13, 1.3, 9.8, null], "900 K": [0.12, 1.2, 9.2, null]}, "conductivity_over_relaxation_time_by_axis_1e18_per_ohm_m_s": {"a": {"300 K": [0.14, 1.3, 10, null], "600 K": [0.13, 1.3, 10, null], "900 K": [0.12, 1.2, 9.6, null]}, "b": {"300 K": [0.14, 1.3, 9.3, null], "600 K": [0.12, 1.2, 9.0, null], "900 K": [0.11, 1.1, 8.5, null]}, "c": {"300 K": [0.15, 1.4, 11, null], "600 K": [0.14, 1.3, 10, null], "900 K": [0.13, 1.2, 9.6, null]}}, "undoped_seebeck_coefficient_microvolt_per_K": {"900 K": -658}, "undoped_seebeck_coefficient_with_scattering_by_density_of_states_microvolt_per_K": {"900 K": -931}, "undoped_seebeck_coefficient_by_axis_microvolt_per_K": {"a": {"900 K": -576}, "b": {"900 K": -690}, "c": {"900 K": -712}}, "undoped_conductivity_over_relaxation_time_1e18_per_ohm_m_s": {"900 K": 0.00017}, "undoped_conductivity_over_relaxation_time_by_axis_1e18_per_ohm_m_s": {"a": {"900 K": 0.00017}, "b": {"900 K": 0.00015}, "c": {"900 K": 0.00017}}, "undoped_carriers_of_each_sign_per_cm3": {"900 K": 1200000000000000.0}, "fermi_level_above_the_conduction_band_bottom_eV": {"300 K": [-0.02, 0.08, 0.34, null], "600 K": [-0.09, 0.05, 0.33, null], "900 K": [-0.19, 0.0, 0.31, null]}, "conductivity_mass_in_electron_masses": {"300 K": [0.2, 0.21, 0.28, null], "600 K": [0.21, 0.22, 0.29, null], "900 K": [0.23, 0.24, 0.31, null]}, "seebeck_mass_in_electron_masses": {"300 K": [0.19, 0.19, 0.22, null], "600 K": [0.19, 0.2, 0.22, null], "900 K": [0.2, 0.21, 0.24, null]}, "highest_power_factor_over_relaxation_time_1e10_W_per_m_K2_s": {"300 K": 1.7, "600 K": 4.7, "900 K": 9.2}, "doping_at_that_power_factor_per_cm3": {"300 K": 7e+18, "600 K": 2e+19, "900 K": 3e+20}, "seebeck_coefficient_at_that_power_factor_microvolt_per_K": {"300 K": -130, "600 K": -136, "900 K": -71}, "with_a_coefficient_of_at_least_100_microvolt_per_K": {"highest_power_factor_over_relaxation_time_1e10_W_per_m_K2_s": {"900 K": 8.4}, "doping_at_that_power_factor_per_cm3": {"900 K": 5e+19}, "seebeck_coefficient_at_that_power_factor_microvolt_per_K": {"900 K": -132}}, "gap_of_these_bands_eV": 1.67}, "ground_state": {"method": "r²SCAN", "program": "dft", "energy_above_hull_meV_per_atom": 0, "magnetic_order": "none"}, "notes_on_the_results": {"notes": ["The bands are r²SCAN's, corrected by a fit to HSE06's own levels at 38 k-points. Near the edges the fit misses a point that is left out of it by about 6 meV, on average.", "The bands have a gap of 1.67 eV, against a gap of 0.80 eV in r²SCAN with spin–orbit coupling.", "Within 0.3 eV of their bottom, the conduction bands have minima at Γ (one valley).", "The undoped values hang on the gap, and the coefficient above all on the assumption that electrons and holes have the same relaxation time. At 900 K they hold only for a perfect crystal, since a real one's defects can outnumber so few carriers. At 900 K the coefficient can be tens of μV/K off, since the sums count no state over 18 kT from the Fermi level. At 300 and 600 K the gap is too wide for the sums to give them.", "A null Seebeck coefficient at one doping is where the Fermi level would lie over 0.5 eV beyond the gap, which wasn't calculated.", "The highest power factor is sought among the dopings of 10¹⁷ to 10²¹ per cm³ that give the coefficient the carriers' own sign, and leave the Fermi level within 0.5 eV of the gap. At 900 K it is still rising at one of those limits. At 900 K its coefficient is under 100 μV/K in size, so the carriers' own conduction of heat would leave a poor thermoelectric."]}, "run_times": {"this_property": ["r²SCAN+SOC single point with band energies, 6 runs (16 atoms, 72 k-points): from 27 s (bands at 2 k-points) to 97 s (bands at 76 k-points) on 16 vCPUs (AMD EPYC), summing to 4.8 min.", "Gaussian-process model of a hybrid's correction to the bands, 3 runs: 2 s each on 4 vCPUs (AMD EPYC), summing to 6 s.", "HSE06+SOC single point with band energies, 5 runs (16 atoms, 3×3×3 k-mesh, bands at 6 k-points, light settings): 2.5 to 3.4 min each on 32 vCPUs (AMD EPYC), summing to 14 min.", "BoltzTraP2, band interpolation and Boltzmann transport (16 atoms, 18 bands, 110 irreducible k-points): 12 s on 4 vCPUs (AMD EPYC).", "BoltzTraP2, band interpolation and search for valleys (16 atoms, 18 bands, 110 irreducible k-points): 8 s on 4 vCPUs (AMD EPYC).", "Together these used 9.0 vCPU-hours."]}}